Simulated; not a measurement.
{"formula": "La3In3Al", "space_group": "C2/m", "property": "magnetic moments under pressure", "method": {"name": "r²SCAN, from cells of slightly less and more volume with the shape and atoms relaxed, at 0 K", "program": "dft", "known_error": "In our tests of r²SCAN on three strongly magnetic metals, the net moment's fall with pressure was within 12% of the measured one in two of them, but three times too small in YFe₂, and in 29 crystals whose d ln m/d ln V was 1 or more, another meta-GGA found no magnetic order in half, and typically differed by a factor of two in the rest."}, "notes": ["The remaining notes are on the crystal's structure and ground state.", "r²SCAN can give a metal moments that are too large, or that the real one lacks, and can choose the wrong order."], "values": {"log_moment_slope_with_log_volume": 0.73, "hydrostatic_bulk_modulus_GPa": 53.3}, "structure": {"cell": {"a": 11.85, "b": 4.785, "c": 15.754, "beta": 109.55}, "sites": [["La", "4i", 0.0312, 0, 0.3829], ["La", "4i", 0.1001, 0, 0.9194], ["La", "4i", 0.2437, 0, 0.2274], ["In", "4i", 0.3597, 0, 0.46], ["In", "4i", 0.3868, 0, 0.925], ["In", "4i", 0.4655, 0, 0.7655], ["Al", "4i", 0.2596, 0, 0.6124]], "relaxed_in": "r²SCAN", "starting_structure": "a calculated one from the Alexandria database"}, "ground_state": {"method": "r²SCAN", "program": "dft", "energy_above_hull_meV_per_atom": 23, "magnetic_order": "ferromagnetic"}, "notes_on_the_results": {"notes": ["With 2% less and more volume (steps of 0.02 in ln V), and the shape and atoms relaxed, in the same magnetic order, the pressure changes by +1.11 and −1.02 GPa, which is a bulk modulus of 53.3 GPa. Each 1% of volume changes a by 0.37%, b by 0.28% and c by 0.39%, and the angles too.", "The integral of the spin density's size, which is 0.21 μB per atom, changes by −1.53% when squeezed and by +1.41% when stretched, so d ln m/d ln V is 0.73. The net moment changes by −0.019 and +0.017 μB per formula unit."]}, "run_times": {"this_property": ["r²SCAN relaxation in a fixed cell, 9 runs (14 atoms, 288 k-points, spin-polarised): from 64 s (3 steps) to 5.1 min (5 steps) on 16 vCPUs, summing to 26 min."]}}